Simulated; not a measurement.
{"formula": "TiNb2Te6", "space_group": "C2/m", "property": "magnetic moments under pressure", "method": {"name": "r²SCAN+rVV10, from cells of slightly less and more volume with the shape and atoms relaxed, at 0 K", "program": "dft", "known_error": "In our tests of r²SCAN on three strongly magnetic metals, the net moment's fall with pressure was within 12% of the measured one in two of them, but three times too small in YFe₂, and in 29 crystals whose d ln m/d ln V was 1 or more, another meta-GGA found no magnetic order in half, and typically differed by a factor of two in the rest."}, "notes": ["Its molecules, chains or layers are only weakly bound to one another, so the modulus, and any slope per GPa, is rough.", "The values leave out spin–orbit coupling."], "caution": "The crystal's structure or ground state is in some doubt; see the notes after the results.", "values": {"log_moment_slope_with_log_volume": 9.87, "hydrostatic_bulk_modulus_GPa": 23.7}, "structure": {"cell": {"a": 14.992, "b": 3.722, "c": 9.413, "beta": 110.95}, "sites": [["Ti", "2a", 0, 0, 0], ["Nb", "4i", 0.3254, 0, 0.6518], ["Te", "4i", 0.0261, 0, 0.3068], ["Te", "4i", 0.3146, 0, 0.3524], ["Te", "4i", 0.3595, 0, 0.9713]], "relaxed_in": "r²SCAN+rVV10", "starting_structure": "a calculated one from the Alexandria database"}, "ground_state": {"method": "r²SCAN+rVV10", "program": "dft", "energy_above_hull_meV_per_atom": 23, "magnetic_order": "ferromagnetic", "kind_of_order_is_decided_in_this_method": false}, "notes_on_the_results": {"notes": ["With 2% less and more volume (steps of 0.02 in ln V), and the shape and atoms relaxed, in the same magnetic order, the pressure changes by +0.48 and −0.47 GPa, which is a bulk modulus of 23.7 GPa. Each 1% of volume changes a by 0.66%, b by 0.14% and c by 0.40%, and the angles too.", "The integral of the spin density's size, which is 0.15 μB per atom, changes by −24.01% when squeezed and by +15.47% when stretched, so d ln m/d ln V is 9.87. The net moment changes by −0.248 and +0.154 μB per formula unit.", "The remaining notes are on the crystal's structure and ground state.", "The magnetic order is undecided, since the lowest states are too close to rank with confidence. DFT often gives a metal weak moments that the real one lacks, so this one's may not be real."]}, "run_times": {"this_property": ["r²SCAN+rVV10 relaxation in a fixed cell, 11 runs (9 atoms, 441 k-points, spin-polarised): from 44 s (3 steps) to 98 s (5 steps) on 16 vCPUs, summing to 12 min."]}}